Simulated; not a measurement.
{"formula": "YAg2Al2", "space_group": "P4/nmm", "property": "orbital make-up of the electronic states", "method": {"name": "r²SCAN, with Löwdin's projections of the states", "program": "our DFT code", "known_error": "In our tests on 61 crystals, our DFT code and VASP agreed within 0.05 eV on a centre and 1 point on a share nine times in ten, but another choice of orbitals often changes a share by 10 to 60% of itself, and typically moves a centre by 0.1 eV, or by 0.3 for an early metal's d and 0.7 for a metal's p."}, "notes": ["Our DFT code projects the states on free atoms' orbitals, made orthogonal by Löwdin's method, and our own script averages over energy, so counts and shares are approximate.", "A shell's centre is the mean energy of the middle 80% of its filled states, over all its element's atoms, and its marks are the means around their 10% and 90% points. Its count includes its share of the bonds, so a formally empty shell has one too.", "Energies are from the Fermi level, and states are counted down to −12 eV, or −17 for Y 4d and Al 3p. A shell may have gaps between its marks, so its centre is a mean and needn't be a level. Weight in a distant band can pull a mark far out, and the centre too.", "Densities of states are of both spins, and are converged to about 5%, except beside narrow peaks and in dips. Those at the Fermi level are averaged over about 0.1 eV, so beside a steep edge they take in its tail.", "The rest of the states lies in shells that aren't named, such as most elements' outer s, or in no orbital, as between the atoms. Most metals' empty p shells aren't projected on, so their neighbours' counts and shares take in part of that weight.", "The d shell of Y is wide enough to take in part of the neighbours' states, so its weight in the filled states and at the Fermi level can be too high."], "values": {"filled_shells": {"Y 4d": {"electrons_per_atom": 2.1, "centre_eV": -1.92, "lower_mark_eV": -6.0, "upper_mark_eV": -0.2}, "Ag 4d": {"electrons_per_atom": 9.7, "centre_eV": -5.69, "lower_mark_eV": -6.5, "upper_mark_eV": -4.6}, "Al 3p": {"electrons_per_atom": 2.5, "centre_eV": -2.76, "lower_mark_eV": -6.5, "upper_mark_eV": -0.4}}, "states_at_the_fermi_level_per_eV_per_atom": 0.46, "mean_states_per_eV_per_atom_in_ranges_from_the_fermi_level": {"−1.5 to 0 eV": 0.51, "−0.3 to 0 eV": 0.49, "0 to 0.3 eV": 0.43, "0 to 1.5 eV": 0.34}, "shares_at_the_fermi_level_percent": {"Y 4d": 41, "Al 3p": 41, "Ag 4d": 6, "the rest": 13}, "states_at_the_fermi_level_per_eV_per_atom_of_its_element": {"Y 4d": 0.93, "Ag 4d": 0.071, "Al 3p": 0.46}}, "structure": {"origin_choice": 2, "cell": {"a": 4.262, "c": 10.892}, "sites": [["Y", "2c", 0.25, 0.25, 0.2517], ["Ag", "2a", 0.75, 0.25, 0], ["Ag", "2c", 0.25, 0.25, 0.6358], ["Al", "2b", 0.75, 0.25, 0.5], ["Al", "2c", 0.25, 0.25, 0.8637]], "relaxed_in": "r²SCAN", "starting_structure": "a calculated one from the Alexandria database"}, "ground_state": {"method": "r²SCAN", "program": "our DFT code", "energy_above_hull_meV_per_atom": 53, "magnetic_order": "none"}, "notes_on_the_results": {"notes": ["Within 1.5 eV of the Fermi level the density of states, per eV and atom and averaged over about 0.1 eV, is highest (0.58) at −1.00 eV. It stays above half of that from −2.23 to +1.03 eV, which reaches beyond those 1.5 eV. Within 1.5 eV of the Fermi level it is lowest (0.23) at +1.30 eV."]}, "run_times": {"this_property": ["Our DFT code, r²SCAN single point with density of states (10 atoms, 256 k-points, 1,536-point k-mesh for the density of states): 14 s on 16 vCPUs (AMD EPYC)."]}}